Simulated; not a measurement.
{"formula": "NbB2", "space_group": "P6/mmm", "property": "relaxed structure and ground state", "method": {"name": "vdW-DF-cx", "program": "VASP 6.6.1", "in_general": "The crystal is relaxed with density functional theory in VASP, a plane-wave PAW code, using vdW-DF-cx, a nonlocal van der Waals functional, with spin. DFT starts from a learned potential's guess (PET-MAD or PET-OMat) where that lies near the starting structure, and from the starting structure too where the guess goes far. A few collinear magnetic orders are tried wherever a moment survives, and the relaxation keeps the starting symmetry unless such an order lowers it. All this is at 0 K, for perfectly ordered crystals, without zero-point energy, spin–orbit coupling or a Hubbard U. VASP gives the energies, forces and stresses, and our own optimiser moves the atoms and the cell, with the stress corrected for the finite cutoff."}, "values": {"volume_Å3_per_atom": 9.2, "density_g_per_cm3": 6.89, "formation_energy_eV_per_atom": -0.774, "band_gap_eV": 0.0, "magnetic_order": "none"}, "structure": {"cell": {"a": 3.105, "c": 3.306}, "sites": [["Nb", "1a", 0, 0, 0], ["B", "2d", "1/3", "2/3", 0.5]], "relaxed_in": "vdW-DF-cx", "starting_structure": "a calculated one from the Materials Project", "before_relaxation": {"space_group": "P6/mmm", "cell": {"a": 3.111, "c": 3.345}, "sites": [["Nb", "1a", 0, 0, 0], ["B", "2d", "1/3", "2/3", 0.5]]}}, "notes_on_the_results": {"notes": ["Relaxed NbB₂: space group P6/mmm, 3 atoms in the primitive cell, 9.20 Å³ per atom, 6.89 g/cm³", "Neighbours: Nb has 12 B at 2.44 Å and 8 Nb (6 at 3.11 and 2 at 3.31 Å). B has 3 B at 1.79 Å and 6 Nb at 2.44 Å.", "Formation energy: −0.774 eV per atom, from bcc Nb (space group Im-3m) and α-rhombohedral B (space group R-3m).", "Magnetism: no moments. No lower state came from starting with parallel spins.", "Band gap (vdW-DF-cx): none, so it is a metal. The density of states at the Fermi level, averaged over about 0.1 eV, is 0.34 per eV per atom."]}, "run_times": {"this_calculation": ["VASP, vdW-DF-cx single point, 3 runs (3 atoms, light settings): from 15 s (10×10×10 k-mesh) to 23 s (6×6×6 k-mesh, spin-polarised) on 16 vCPUs (AMD EPYC), summing to 56 s.", "The learned potential PET-OMat, finite-difference Hessian to precondition DFT's relaxation, 2 runs (3 atoms): 9 s each on 4 vCPUs (Intel Xeon).", "VASP, vdW-DF-cx relaxation, 2 runs (3 atoms): 39 s (900 k-points, 4 steps) and 64 s (4,624 k-points, 3 steps) on 16 vCPUs (AMD EPYC).", "VASP, vdW-DF-cx single point with band energies (3 atoms, 2,028 k-points, bands at 317 k-points): 26 s on 16 vCPUs (Intel Xeon).", "Together these used 51 vCPU-minutes."]}}